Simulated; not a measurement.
{"formula": "C16H12Cl4N2", "space_group": "P2_1/c", "property": "orbital make-up of the electronic states", "method": {"name": "r²SCAN+rVV10, with Löwdin's projections of the states", "program": "our DFT code", "known_error": "In our tests on 61 crystals, our DFT code and VASP agreed within 0.05 eV on a centre and 1 point on a share nine times in ten, but another choice of orbitals often changes a share by 10 to 60% of itself, and typically moves a centre by 0.1 eV, or by 0.3 for an early metal's d and 0.7 for a metal's p."}, "notes": ["Our DFT code projects the states on free atoms' orbitals, made orthogonal by Löwdin's method, and our own script averages over energy, so counts and shares are approximate.", "A shell's centre is the mean energy of the middle 80% of its filled states, over all its element's atoms, and its marks are the means around their 10% and 90% points. Its count includes its share of the bonds, so a formally empty shell has one too.", "What a shell has below the lowest energy that is counted, as in the 2s bands of N, O and F, is left out, so its count can be short.", "Energies are from the valence-band top, and states are counted down to −12 eV. A shell may have gaps between its marks, so its centre is a mean and needn't be a level. Weight in a distant band can pull a mark far out, and the centre too.", "The shares of the highest filled and the lowest empty state are means over any states that are degenerate with them. Those within 0.3 eV can differ, since a flatter band nearby can outweigh that state.", "The rest of the states lies in shells that aren't named, such as most elements' outer s, or in no orbital, as between the atoms.", "The remaining notes are on the crystal's structure and ground state.", "In a crystal of molecules, the gap in r²SCAN+rVV10 was typically 35 to 45% narrower than by G₀W₀ in our tests."], "structure": {"cell": {"a": 13.637, "b": 3.852, "c": 14.727, "beta": 99.1}, "sites": [["C", "4e", 0.0788, 0.1627, 0.3621], ["C", "4e", 0.1002, 0.1897, 0.4648], ["C", "4e", 0.1931, 0.1443, 0.0076], ["C", "4e", 0.2054, 0.0429, 0.0999], ["C", "4e", 0.2707, 0.0832, 0.958], ["C", "4e", 0.2923, 0.6141, 0.6408], ["C", "4e", 0.3579, 0.5751, 0.4989], ["C", "4e", 0.3695, 0.6751, 0.5906], ["H", "4e", 0.0052, 0.055, 0.3405], ["H", "4e", 0.084, 0.0817, 0.8311], ["H", "4e", 0.134, -0.0018, 0.3367], ["H", "4e", 0.1456, 0.0855, 0.139], ["H", "4e", 0.2645, 0.1669, 0.8871], ["H", "4e", 0.4178, 0.6213, 0.4601], ["N", "4e", 0.0429, 0.0775, 0.5207], ["Cl", "4e", 0.3034, 0.7394, 0.7547], ["Cl", "4e", 0.4783, 0.8677, 0.6411]], "relaxed_in": "r²SCAN+rVV10", "starting_structure": "a measured one from the Crystallography Open Database"}, "values": {"filled_shells": {"C 2p": {"electrons_per_atom": 2.7, "centre_eV": -5.27, "lower_mark_eV": -9.5, "upper_mark_eV": -1.5}, "H 1s": {"electrons_per_atom": 0.7, "centre_eV": -5.72, "lower_mark_eV": -9.5, "upper_mark_eV": -3.7}, "N 2p": {"electrons_per_atom": 3.4, "centre_eV": -3.78, "lower_mark_eV": -8.7, "upper_mark_eV": -0.2}, "Cl 3p": {"electrons_per_atom": 5.0, "centre_eV": -3.71, "lower_mark_eV": -7.1, "upper_mark_eV": -1.8}}, "shares_within_0.3_eV_of_the_valence_band_top_percent": {"N 2p": 52, "C 2p": 31, "Cl 3p": 4, "H 1s": 1, "the rest": 12}, "shares_within_0.3_eV_of_the_conduction_band_bottom_percent": {"C 2p": 78, "N 2p": 12, "H 1s": 3, "Cl 3p": 3, "the rest": 4}, "shares_of_the_highest_filled_state_percent": {"C 2p": 63, "N 2p": 22, "Cl 3p": 11, "H 1s": 2, "the rest": 2}, "shares_of_the_lowest_empty_state_percent": {"C 2p": 79, "N 2p": 12, "Cl 3p": 3, "H 1s": 3, "the rest": 3}}, "ground_state": {"method": "r²SCAN+rVV10", "program": "our DFT code", "energy_above_hull_meV_per_atom": 313, "magnetic_order": "none"}, "notes_on_the_results": {"notes": ["The remaining notes are on the crystal's structure and ground state.", "Its volume ends 6% smaller than in the measured structure from which it began. The calculation leaves out thermal and zero-point expansion."]}, "run_times": {"this_property": ["Our DFT code, r²SCAN+rVV10 single point with density of states (68 atoms, 63 k-points, 300-point k-mesh for the density of states): 2.3 min on 16 vCPUs (Intel Xeon)."]}}